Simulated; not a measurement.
{"formula": "Be2SnGeP4", "space_group": "I-4", "property": "elastic stiffness", "method": {"name": "r²SCAN, from the stresses under strains of about 1% with the atoms relaxed, at 0 K", "program": "dft", "known_error": "In our tests of r²SCAN on semiconductors and insulators without moments, the bulk modulus was typically 6% from the measured one (167 crystals), and the shear modulus 4%, mostly too high (57)."}, "notes": ["The constants are the independent ones, in Voigt's notation, with x along a and y in the plane of a and b.", "The first three moduli are a polycrystal's, as Hill's means of Reuss's and Voigt's bounds, and they give the sound speeds and the Debye temperature. The hydrostatic bulk modulus is a single crystal's, in the limit of zero pressure. The minimum conductivity is Cahill's estimate of what vibrations alone would carry in the same solid fully disordered, at high temperature, and isn't the crystal's.", "An elastically stable crystal can still have unstable vibrations.", "The values leave out spin–orbit coupling.", "The remaining notes are on the crystal's structure and ground state.", "The gap in r²SCAN is typically 20 to 30% too narrow, by our tests."], "structure": {"cell": {"a": 5.298, "c": 10.646}, "sites": [["Be", "2a", 0, 0, 0], ["Be", "2c", 0, 0.5, 0.25], ["Sn", "2b", 0, 0, 0.5], ["Ge", "2d", 0, 0.5, 0.75], ["P", "8g", 0.2121, 0.235, 0.1302]], "relaxed_in": "r²SCAN", "starting_structure": "a calculated one from the Open Quantum Materials Database"}, "values": {"bulk_modulus_GPa": 84.3, "shear_modulus_GPa": 61.6, "young_modulus_GPa": 149, "poisson_ratio": 0.21, "elastically_stable": true, "elastic_constants_GPa": {"C11": 145, "C12": 54.3, "C13": 53.2, "C33": 147, "C44": 74.4, "C66": 75.7, "C16": 0.3}, "density_g_per_cm3": 3.7, "hydrostatic_bulk_modulus_GPa": 84.3, "bulk_modulus_bounds_GPa": [84.3, 84.3], "shear_modulus_bounds_GPa": [59.9, 63.4], "universal_anisotropy_index": 0.29, "bulk_over_shear_modulus": 1.37, "young_moduli_along_x_y_z_GPa": [116, 116, 119], "linear_compressibilities_along_x_y_z_per_TPa": [3.96, 3.96, 3.94], "longitudinal_sound_speed_km_per_s": 6.71, "transverse_sound_speed_km_per_s": 4.08, "mean_sound_speed_km_per_s": 4.51, "debye_temperature_K": 506, "minimum_lattice_thermal_conductivity_W_per_m_K": 1.2}, "ground_state": {"method": "r²SCAN", "program": "dft", "energy_above_hull_meV_per_atom": 15, "magnetic_order": "none"}, "run_times": {"this_property": ["r²SCAN relaxation in a fixed cell for the elastic constants, 4 runs (8 atoms, 128 k-points, 5 steps): 16 s to 2.0 min each on 4 vCPUs, summing to 3.6 min."]}}